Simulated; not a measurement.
{"formula": "AgBi2SnSe4", "space_group": "P2/m", "property": "electric field gradients and quadrupole couplings", "method": {"name": "r²SCAN+rVV10", "program": "dft", "known_error": "In our tests on 74 crystals, 83 quadrupole couplings of various elements lay typically 10% from the measured ones, and within 25% four times in five, though small ones can be far off."}, "notes": ["The gradients are for atoms at rest. Vzz is the tensor's principal value of largest size. A coupling is the size of eQVzz/h, for the isotope's tabulated quadrupole moment Q (Stone, IAEA, INDC(NDS)-0833, 2021, and for Bi arXiv:2503.19488). A site's number counts its element's sites in the structure's order. The gradients are calculated with harder PAW data than usual, which can change the gradients at elements other than Bi by about a tenth.", "Spin–orbit coupling is left out, which can move the gradients at and beside Bi and Sn. In our tests it moved some heavy elements' by next to nothing, and Bi's in Bi₂Se₃ by over half."], "caution": "Some of these results are doubtful; see the notes after them.", "values": {"sites": {"Ag": {"Vzz_1e21_V_per_m2": -1.12, "asymmetry": 0.66}, "Bi1": {"Vzz_1e21_V_per_m2": -26.5, "asymmetry": 0.01, "Vzz_axis": "at 85° to its shortest bond (to Se)", "isotope": "209Bi", "quadrupole_coupling_size_MHz": 271, "highest_NQR_line_MHz": 45.1}, "Bi2": {"Vzz_1e21_V_per_m2": -23.4, "asymmetry": 0.12, "Vzz_axis": "at 86° to its shortest bond (to Se)", "isotope": "209Bi", "quadrupole_coupling_size_MHz": 239, "highest_NQR_line_MHz": 39.8}, "Sn": {"Vzz_1e21_V_per_m2": -3.91, "asymmetry": 0.43}, "Se1": {"Vzz_1e21_V_per_m2": 6.24, "asymmetry": 0.25}, "Se2": {"Vzz_1e21_V_per_m2": -7.52, "asymmetry": 0.04}}}, "structure": {"cell": {"a": 7.058, "b": 4.449, "c": 7.121, "beta": 112.37}, "sites": [["Ag", "1a", 0, 0, 0], ["Bi", "1e", 0.5, 0.5, 0], ["Bi", "1g", 0.5, 0, 0.5], ["Sn", "1f", 0, 0.5, 0.5], ["Se", "2m", 0.2466, 0, 0.7517], ["Se", "2n", 0.2424, 0.5, 0.2423]], "relaxed_in": "r²SCAN+rVV10", "starting_structure": "a calculated one from the Alexandria database"}, "ground_state": {"method": "r²SCAN+rVV10", "program": "dft", "energy_above_hull_meV_per_atom": 101, "magnetic_order": "none"}, "notes_on_the_results": {"notes": ["At Bi1, a coarser mesh of k-points changes the gradient by 5%.", "By Löwdin's projections, Bi1's p orbital along the axis of Vzz holds 0.90 electrons, and the two across it 0.80 each on average; Bi2's p orbital along the axis of Vzz holds 0.88 electrons, and the two across it 0.77 each on average. These counts move charge from anions to cations, so they compare only between sites with like neighbours, and to about 0.03 electron. In our tests an imbalance of under 0.2 electron followed the gradient poorly.", "At Ag, Sn, Se1 and Se2, a coarser mesh of k-points may change the gradient by up to a quarter, or by 0.04 × 10²¹ V/m² where it is small."]}, "run_times": {"this_property": ["r²SCAN+rVV10 single point with electric field gradients, 2 runs (8 atoms, 800 eV cutoff): 52 s (882 k-points) and 2.1 min (1,944 k-points) on 16 vCPUs (AMD EPYC).", "r²SCAN+rVV10 single point (8 atoms, 480 k-points): 19 s on 16 vCPUs (AMD EPYC).", "Together these used 52 vCPU-minutes."]}}